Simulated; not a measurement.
{"formula": "Li3Y3ZrTe8", "space_group": "R-3m", "property": "Bader charges", "method": {"name": "r²SCAN+rVV10, with Bader's analysis of the density", "program": "our DFT code", "known_error": "In our tests on over 100 crystals, our DFT code's and VASP's mean charges of an element differed by 0.01 e in the median, and by about 0.3 e at most, in perchlorates, where our DFT code's match a calculation with all the electrons."}, "notes": ["Sites are numbered by element in the order of the structure's list, and are given only where an element's atoms differ by 0.05 e or more.", "A Bader charge is not an oxidation state: in a salt it's usually smaller, and in an alloy it also counts how the atoms share the space.", "Our own script averages the atoms' charges, and gives any maximum of the density on a bond between two like atoms of a non-metal or metalloid to those atoms.", "The values leave out spin–orbit coupling.", "The remaining notes are on the crystal's structure and ground state.", "Without spin–orbit coupling, a narrow gap in r²SCAN+rVV10 of a compound of Sb, Te, Hg or Tl can be too wide as well as too narrow.", "With spin–orbit coupling a gap in r²SCAN+rVV10 is usually too narrow, so it needn't be nearer the real one than the gap without."], "values": {"mean_charges_e": {"Li": 0.9, "Y": 1.85, "Zr": 1.86, "Te": -1.27}, "charges_of_unlike_sites_e": {"Te1": -1.37, "Te2": -1.23}, "mean_basin_volumes_Å3": {"Li": 4.2, "Y": 16.2, "Zr": 15.3, "Te": 45.8}}, "structure": {"cell": {"a": 8.548, "c": 21.041}, "sites": [["Li", "9d", 0.5, 0, 0.5], ["Y", "9e", 0.5, 0, 0], ["Zr", "3a", 0, 0, 0], ["Te", "6c", 0, 0, 0.2474], ["Te", "18h", 0.1605, 0.8395, 0.0829]], "relaxed_in": "r²SCAN+rVV10", "starting_structure": "a calculated one from the Alexandria database"}, "ground_state": {"method": "r²SCAN+rVV10", "program": "our DFT code", "energy_above_hull_meV_per_atom": 18, "magnetic_order": "none"}, "run_times": {"this_property": ["Our DFT code, r²SCAN+rVV10 single point with Bader charges (15 atoms, 108 k-points): 52 s on 4 vCPUs (Intel Xeon)."]}}